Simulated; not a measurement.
{"formula": "Ca2HfO4", "space_group": "Pbam", "property": "point defect", "of": {"defect": "Cl on O's site", "site": ["O", "4g", 0.2278, 0.0444, 0]}, "method": {"name": "r²SCAN supercell at one k-point, searched from several starting structures in PBEsol, corrected for its size, and set against HSE06's band edges", "program": "VASP 6.6.1, with our DFT code for the band edges and the permittivity, and pydefect 0.10.1 for the correction", "known_error": "Twenty donors' levels were 0.15 eV from measured ones on average, but the seven deeper than 0.1 eV were 0.4 off and the worst 1.4; formation energies were 0.5 eV off for Schottky and Frenkel pairs, nearly all in halides, and a like calculation of neutral oxygen vacancies was 0.8 eV off."}, "notes": ["Charges from +1 to −1 were calculated, in a supercell of 84 atoms whose images lie 11.3 Å apart. There, at one mean-value k-point, away from Γ, VASP relaxed eleven defect structures with PBEsol, and then, with r²SCAN, the best at each charge that the defect held. A relaxation stops, often at its first step in the second functional, once it is predicted to gain under 4 meV more in the first or 8 meV in the second, and that gain is counted. One that runs out of steps may have up to 50 meV left. The size correction (after Kumagai and Oba) uses a static permittivity of 12 to 23 by axis. Of two sites it is on the one that is lowest at a charge of +1, by 0.67 eV in PBEsol. Its other charges were started only there, and on another site its levels may differ.", "The remaining notes are on the crystal's structure and ground state.", "The gap in r²SCAN is typically 20 to 30% too narrow, by our tests."], "caution": "Some of these results are doubtful; see the notes after them.", "structure": {"cell": {"a": 5.709, "b": 9.847, "c": 3.263}, "sites": [["Ca", "4g", 0.0668, 0.3195, 0], ["Hf", "2b", 0, 0, 0.5], ["O", "4g", 0.2278, 0.0444, 0], ["O", "4h", 0.1378, 0.8065, 0.5]], "relaxed_in": "r²SCAN", "starting_structure": "a calculated one from the Materials Project"}, "values": {"host_band_gap_eV": 5.47, "stable_charges": [1, 0], "further_charges_may_be_stable": true, "transition_levels": [{"charges": "+1/0", "above_valence_band_eV": null, "below_conduction_band_eV": null}], "formation_energy_with_fermi_level_at_valence_band_top_eV": {"+1": -2.6, "0": null}, "formation_energy_with_fermi_level_in_mid_gap_eV": 0.14, "growth_for_these_energies": {"favours_the_defect": "most", "chemical_potentials_from_elements_at_0_K_eV": {"Cl": -3.88, "O": -5.9}, "in_equilibrium_with": ["solid CaO from the Materials Project", "solid CaHfO₃ from the Materials Project", "solid Hf₆O (structure by analogy)", "solid Ca₄OCl₆ from the Materials Project"]}, "unpaired_electrons": {"+1": 0, "0": 1}}, "ground_state": {"method": "r²SCAN", "program": "our DFT code", "energy_above_hull_meV_per_atom": 3, "magnetic_order": "none"}, "notes_on_the_results": {"notes": ["Aligned by the mean electrostatic potential, HSE06's valence-band top lies 0.73 eV below r²SCAN's, and its conduction-band bottom 0.34 eV above r²SCAN's, whose gap is 4.40 eV with the supercell's settings. These values leave out spin–orbit coupling, which hardly changes the ground state's gap. Unless it is said below, a deep level stays put while those edges move, so its depth changes by that edge's shift.", "It isn't known whether the defect can turn negative.", "At a charge of +1, it has 3 Ca at 2.55 to 2.90 Å, 2 Hf at 2.61 Å and 6 O at 3.00 to 3.08 Å, where O had 2 Hf at 2.13 Å, 3 Ca at 2.35 to 2.86 Å and 6 O at 2.74 to 3.23 Å, and lies 0.3 Å off the site. At a charge of 0 the defect has the localised electron. 46% of its orbital is on one Hf, with 7% on one O nearby. The Hf's 5 bonds to O, of 1.98 to 2.13 Å, change by between −0.01 and +0.16 Å, and its bond to Cl, of 2.61 Å, lengthens by 0.06 Å.", "These energies put the crystal 3 meV per atom above its competing phases of other formulas, which is within the functional's error, so it is taken as level with them, which narrows the chemical potentials' range or fixes them.", "The following capture's numbers are only for information, and aren't settled, since the energy of one of its two charges isn't. At a charge of 0 the defect can capture a hole from the valence-band top, which frees 4.90 eV. The atoms then move, by 3.1 amu^½ Å in mass-weighted distance, and give 1.20 eV to phonons, so the emission peaks at 3.71 eV. Of that relaxation, 0.34 eV is the correction for the cell's size, mostly for the ions' polarisation beyond it. The motion and its forces are only those within the cell. By the forces that set off that motion, the phonons' mean energy is 57 meV, and so the Huang–Rhys factor is 21. That makes the band 0.62 eV wide at half its height in the cold, and 0.69 eV at 300 K. The two states' parabolas cross 2.9 eV up, which is the classical barrier to capture without light. Any error in HSE06's gap passes into these energies.", "At a charge of −1 the extra electrons spread widely from each of the search's usual starting structures that settled in PBEsol, whose conduction band lies too low. So four distorted starting structures were relaxed again at a k-point where that band lies 0.58 eV higher. None gave a settled structure with those electrons localised in the gap. A DX centre isn't ruled out.", "At a charge of 0 the electron is loosely trapped. In our tests such ones came out up to 1.1 eV deeper than in HSE06, so that charge's energy and levels aren't settled.", "These numbers aren't settled, and are only for information. With the Fermi level at the valence-band top, the formation energy came out at 2.31 eV at a charge of 0. A localised carrier's energy is from an orbital of the distorted cell without it, and moves with its band edge from r²SCAN to HSE06. Counted from the valence-band top, the runs put the level (+1/0) at 4.90 eV.", "Cl₂ and O₂ are taken as no richer than at 1000 K and 1 bar, and all else is at 0 K. With the Fermi level less than 2.60 eV above the valence-band top its energy is below zero, so it would form until it had pushed the Fermi level back.", "Only the nearest neighbours are listed, so longer bonds may be left out. HSE06 often makes so wide a gap too narrow, by a few tenths of an eV or, in the widest, by over 2 eV, so levels may lie further from one edge or both than is given, and one just inside the true gap may be missed. The edges' error also passes into the formation energies of charged states, and of those with a shallow or localised carrier.", "The remaining notes are on the crystal's structure and ground state.", "Learned potentials relaxed some other structures of this formula and put them higher, and DFT didn't calculate them, so one may still be lower."]}, "run_times": {"this_property": ["Our DFT code, r²SCAN single point (14 atoms, 60 k-points): 6 s on 4 vCPUs (AMD EPYC).", "Our DFT code, HSE06 single point with band energies (14 atoms, 30 k-points, bands at 2 k-points): 39 s on 16 vCPUs (AMD EPYC).", "Our DFT code, r²SCAN single point with band energies (14 atoms, 135 k-points, bands at 4 k-points): 11 s on 4 vCPUs (AMD EPYC).", "Our DFT code, r²SCAN DFPT Γ-point phonons, permittivity and Born charges with their ground state (14 atoms, 60 k-points, further k-points of its own for the field's response): 1.9 min on 4 vCPUs (Intel Xeon 6975P-C).", "pydefect, finite-size charge corrections, 13 runs: 2 to 3 s each on 4 vCPUs (Intel Xeon), summing to 27 s.", "Its runs, timed or not, include those on the perfect crystal, and any on an element, but not those behind its hull of competing phases."]}}